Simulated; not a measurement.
{"formula": "NaBa4Sb3O12", "space_group": "Im-3m", "property": "point defect", "of": {"defect": "Na on Sb's site"}, "method": {"name": "r²SCAN supercell at one k-point, searched from several starting structures in PBEsol, corrected for its size, and set against HSE06's band edges", "program": "VASP 6.6.1, with our DFT code for the band edges and the permittivity, and pydefect 0.10.1 for the correction"}, "notes": ["The remaining notes are on the crystal's structure and ground state.", "The gap in r²SCAN is typically 20 to 30% too narrow, by our tests."], "caution": "Some of these results are doubtful; see the notes after them.", "structure": {"cell": {"a": 8.3}, "sites": [["Na", "2a", 0, 0, 0], ["Ba", "8c", 0.25, 0.25, 0.25], ["Sb", "6b", 0, 0.5, 0.5], ["O", "12d", 0.25, 0, 0.5], ["O", "12e", 0.2724, 0, 0]], "relaxed_in": "r²SCAN", "starting_structure": "a measured one from the Crystallography Open Database"}, "values": {"host_band_gap_eV": 3.58, "stable_charges": null, "transition_levels": [{"charges": "+1/0", "above_valence_band_eV": null, "below_conduction_band_eV": null}, {"charges": "0/-1", "above_valence_band_eV": null, "below_conduction_band_eV": null}, {"charges": "-1/-2", "above_valence_band_eV": 1.42, "below_conduction_band_eV": 2.16}, {"charges": "-2/-3", "above_valence_band_eV": 2.46, "below_conduction_band_eV": 1.12}, {"charges": "-3/-4", "above_valence_band_eV": 2.85, "below_conduction_band_eV": 0.73}], "formation_energy_with_fermi_level_at_valence_band_top_eV": {"+1": null, "0": null, "-1": 6.16, "-2": 7.58, "-3": 10.04, "-4": 12.89}, "formation_energy_with_fermi_level_in_mid_gap_eV": 4.0, "growth_for_these_energies": {"favours_the_defect": "most", "chemical_potentials_from_elements_at_0_K_eV": {"Na": -2.07, "Sb": -4.03}, "in_equilibrium_with": ["O₂ gas at 1000 K and 1 bar", "solid NaBa₃SbO₆ from the Materials Project", "solid Na₃SbO₄ from the Materials Project"]}, "opposite_growth": {"chemical_potentials_from_elements_at_0_K_eV": {"Na": -2.79, "Sb": -0.75}, "in_equilibrium_with": ["solid BaSb₂O₆ from the Materials Project", "solid Ba₄Sb₂O₉ (structure by analogy)", "solid Ba₂Sb₂O₅ from the Materials Project"], "adds_to_formation_energy_eV": 4.0}, "unpaired_electrons": {"+1": 3, "0": 0, "-1": 1, "-2": 2, "-3": 1, "-4": 0}}, "ground_state": {"method": "r²SCAN", "program": "our DFT code", "energy_above_hull_meV_per_atom": 0, "magnetic_order": "none"}, "notes_on_the_results": {"notes": ["Charges from +2 to −4 were calculated, in a supercell of 80 atoms whose images lie 11.7 Å apart. There, at one mean-value k-point, away from Γ, VASP relaxed 29 defect structures with PBEsol, and then, with r²SCAN, the best at each charge that the defect held. A relaxation stops, often at its first step in the second functional, once it is predicted to gain under 4 meV more in the first or 8 meV in the second, and that gain is counted. One that runs out of steps may have up to 50 meV left. The size correction (after Kumagai and Oba) uses a static permittivity of 23.", "Aligned by the mean electrostatic potential, HSE06's valence-band top lies 0.83 eV below r²SCAN's, and its conduction-band bottom 0.29 eV above r²SCAN's, whose gap is 2.46 eV with the supercell's settings. These values leave out spin–orbit coupling, which hardly changes the ground state's gap. Unless it is said below, a deep level stays put while those edges move, so its depth changes by that edge's shift.", "At a charge of +1 the hole has a wide orbital made of the band's own states, so that hole's energy is counted from the valence-band top, and moves with it from r²SCAN to HSE06.", "At a charge of −4, it has 6 O at 2.12 to 2.26 Å, where Sb had 6 O at 1.89 to 2.08 Å. At a charge of −3, with one unpaired electron and 86% of the atoms' spin on two O, it has 6 O at 2.09 to 2.25 Å, where Sb had 6 O at 1.89 to 2.08 Å. At a charge of −2, with two unpaired electrons and 85% of the atoms' spin on two O, it has 6 O at 2.10 to 2.24 Å, where Sb had 6 O at 1.89 to 2.08 Å. At a charge of −1, with one unpaired electron and 86% of the atoms' spin on one O, it has 6 O at 2.12 to 2.29 Å, where Sb had 6 O at 1.89 to 2.08 Å, and one O atom has moved 1.7 Å off its site, and two O have formed a bond of 1.47 Å. At a charge of +1, with three unpaired electrons and 54% of the atoms' spin on three O, it has 6 O at 2.10 to 2.30 Å, where Sb had 6 O at 1.89 to 2.08 Å, and one O atom has moved 1.7 Å off its site, and two O have formed a bond of 1.38 Å.", "At a charge of −1 the defect can capture an electron from the conduction-band bottom, which frees 2.16 eV. Its luminescence isn't settled, since with the atoms held the charge of −2 didn't stay on the defect, so these numbers are only for information. The atoms then rearrange, by 9.3 amu^½ Å in mass-weighted distance, and give 2.99 eV to phonons, which is more than that, so it gives off no light. Of that relaxation, 0.18 eV is the correction for the cell's size, mostly for the ions' polarisation beyond it. The motion and its forces are only those within the cell. An atom moves by 1.5 Å or more, so that distance is too long if a like site lies nearer. By the forces that set off that motion, the phonons' mean energy is 13 meV, and so the Huang–Rhys factor is 225. The two states' parabolas cross 0.06 eV up, which is the classical barrier to capture without light. Any error in HSE06's gap passes into these energies.", "This method gives each carrier all of its band edge's move from r²SCAN to HSE06, or none of it, though a carrier may really take a part. Carriers that several atoms near the defect share are given none, which may leave the calculated state too low at a charge of +1, 0, −2 and −3. Carriers in a wide orbital are given all of it, which raises the calculated state by 3.3 eV at a charge of +2 and 0.8 eV at +1, and may be too much. So the energy at a charge of +2, +1 or 0 turns on that, and isn't settled. That leaves the list of stable charges and the level (+1/−1) unsettled.", "The charge 0 may be stable, since it gives way only to a state with a further hole in a wide orbital, which so small a cell favours. So its energy and levels aren't settled.", "These numbers aren't settled, and are only for information. The charges that came out stable are +1, −1, −2, −3 and −4. With the Fermi level at the valence-band top, the formation energy came out at 7.56 eV at a charge of +2, 4.70 eV at +1 and 5.70 eV at 0. Counted from the valence-band top, the runs put the level (+1/−1) at 0.73 eV.", "O₂ is taken as no richer than at 1000 K and 1 bar, and all else is at 0 K. With the Fermi level less than 0.36 eV below the conduction-band bottom its energy is below zero, so it would form until it had pushed the Fermi level back.", "The size correction reaches 2.2 eV, so the energy at a charge of −4 is less sure. Its structure at a charge of 0 isn't described here, and may differ by bonds that are broken or made. Each charge's spin was chosen at a k-point that splits degenerate levels, and in PBEsol unless another came close there, so a higher one may be the true one. Only the nearest neighbours are listed, so longer bonds may be left out. HSE06 often makes so wide a gap too narrow, by a few tenths of an eV or, in the widest, by over 2 eV, so levels may lie further from one edge or both than is given, and one just inside the true gap may be missed. The edges' error also passes into the formation energies of charged states, and of those with a shallow or localised carrier."], "on_the_method": {"known_error": "This sort of defect wasn't checked systematically, but donors' levels deeper than 0.1 eV were 0.4 eV from measured ones on average, and anion vacancies' 0.6 eV; formation energies were 0.5 eV off for Schottky and Frenkel pairs, nearly all in halides, and a like calculation of neutral oxygen vacancies was 0.8 eV off."}}, "run_times": {"this_property": ["Our DFT code, r²SCAN single point (20 atoms, 32 k-points): 13 s on 4 vCPUs (Intel Xeon).", "Our DFT code, HSE06 single point (20 atoms, 32 k-points): 36 s on 16 vCPUs (Intel Xeon).", "Our DFT code, r²SCAN single point with band energies (20 atoms, 4×4×4 k-mesh, bands at 4 k-points): 13 s on 4 vCPUs (Intel Xeon).", "Our DFT code, r²SCAN DFPT Γ-point phonons, permittivity and Born charges with their ground state (20 atoms, 4×4×4 k-mesh, further k-points of its own for the field's response): 60 s on 16 vCPUs (Intel Xeon).", "pydefect, finite-size charge corrections, 31 runs: 2 to 4 s each on 4 vCPUs, summing to 78 s.", "Its runs, timed or not, include those on the perfect crystal, and any on an element, but not those behind its hull of competing phases."]}}